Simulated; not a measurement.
{"series": "Knocking Zn, kicked with one shared ligand, off wurtzite ZnO, along the normal", "what_changes": "the face and its ending, and with them the slab", "about": "These values are gathered from the members' own records, and the series may have further members that aren't given here. A pair of members is compared in the methods that have both. The methods disagree on it if two put it in opposite orders, each by more than any stated margin, and it's otherwise too close to tell if one is within that margin. Signs are counted likewise. A percentage is null where the mean size is within the margin. Agreement between methods doesn't show that they're right.", "quantities": [{"quantity": "the least kick that takes it off, in eV", "methods_and_checks": ["Molecular dynamics in r²SCAN in VASP, on few k-points, with each threshold found to within 3%. Where surfaces are compared, each has one site, chosen for its few bonds to the host, and beside a foreign atom if any is. It needn't be the easiest site. A group's atoms all get the same velocity, and the threshold for a recoil of just one of them could be quite different. A sample was searched again in other functionals. Three thresholds in r²SCAN were checked against electron-beam damage. A threshold's largest part is the energy to free an atom, which was checked by 24 elements' cohesive energies, without zero-point or spin–orbit terms. In r²SCAN those are a mean of 0.36 eV (6%) off, and the differences between elements 0.51 eV (25%), of which 94% have the right sign. The three thresholds meet the marks that were set beforehand, and those differences miss theirs, of 20%. Neither check has a surface of this sort, so it's unchecked."], "members": [{"member": "a rearranged form of fluorinated wurtzite ZnO(10-10), with F: ZnF from atom 120, with 5 bonds to F, O and Zn", "note": "ZnF₂ leaves. Its own record lists doubts.", "r²SCAN": 6.03}, {"member": "fluorinated wurtzite ZnO(0001), with 5.6 bridging F per nm²: ZnF from atom 90, with 6 bonds to F, O and Zn", "note": "ZnF₂ leaves. Its own record lists doubts.", "r²SCAN": 6.11}]}, {"quantity": "the frozen removal energy, in eV", "methods_and_checks": ["In VASP, on few k-points. The energy to take the kicked atoms far away with every atom frozen, theirs and the slab's, as single points on the r²SCAN structure. The slab and the free atoms are each neutral, and each the lowest that a few starting spins led to. The other methods start from r²SCAN's electronic states, and only rVV10 has long-range dispersion. Nothing relaxes, so it's more than a desorption energy. It can't be measured."], "members": [{"member": "a rearranged form of fluorinated wurtzite ZnO(10-10), with F: ZnF from atom 120, with 5 bonds to F, O and Zn", "note": "Its own record lists doubts.", "r²SCAN": 7.9, "r²SCAN+rVV10": 8.17, "PBEsol": 7.58, "RPBE": 5.94, "HSE06": 7.72}, {"member": "fluorinated wurtzite ZnO(0001), with 5.6 bridging F per nm²: ZnF from atom 90, with 6 bonds to F, O and Zn", "note": "Its own record lists doubts.", "r²SCAN": 8.5, "r²SCAN+rVV10": 8.79, "PBEsol": 8.0, "RPBE": 6.3, "HSE06": 8.56}], "agreement": {"margin": 0.1, "all methods": {"on_each_member's_sign": {"agree": 2, "disagree": 0}, "on_each_pair's_order": {"agree": 1, "disagree": 0}}, "r²SCAN+rVV10 against r²SCAN": {"on_each_member's_sign": {"agree": 2, "disagree": 0}, "on_each_pair's_order": {"agree": 1, "disagree": 0}, "mean_difference": 0.28, "mean_absolute_difference_as_percent_of_the_mean_size": 3.4, "mean_absolute_difference_in_changes_between_members_as_percent_of_their_mean_size": 3.3}, "PBEsol against r²SCAN": {"on_each_member's_sign": {"agree": 2, "disagree": 0}, "on_each_pair's_order": {"agree": 1, "disagree": 0}, "mean_difference": -0.41, "mean_absolute_difference_as_percent_of_the_mean_size": 5.0, "mean_absolute_difference_in_changes_between_members_as_percent_of_their_mean_size": 30.0}, "RPBE against r²SCAN": {"on_each_member's_sign": {"agree": 2, "disagree": 0}, "on_each_pair's_order": {"agree": 1, "disagree": 0}, "mean_difference": -2.08, "mean_absolute_difference_as_percent_of_the_mean_size": 25.4, "mean_absolute_difference_in_changes_between_members_as_percent_of_their_mean_size": 40.0}, "HSE06 against r²SCAN": {"on_each_member's_sign": {"agree": 2, "disagree": 0}, "on_each_pair's_order": {"agree": 1, "disagree": 0}, "mean_difference": -0.06, "mean_absolute_difference_as_percent_of_the_mean_size": 1.5, "mean_absolute_difference_in_changes_between_members_as_percent_of_their_mean_size": 40.0}}}]}